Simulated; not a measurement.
{"formula": "ScInSe2", "space_group": "R3m", "property": "point defect", "of": {"defect": "Ni on Sc's site"}, "method": {"name": "r²SCAN+rVV10 supercell at one k-point, searched from several starting structures in PBEsol, corrected for its size, and set against HSE06's band edges", "program": "VASP 6.6.1, with our DFT code for the band edges and the permittivity, and pydefect 0.10.1 for the correction", "known_error": "Twenty-nine levels of Ti to Cu, nearly all in tetrahedral semiconductors, were 0.2 eV from measured ones on average, but both in gaps of over 3.5 eV were 0.8 too high; formation energies were 0.5 eV off for Schottky and Frenkel pairs, nearly all in halides, and a like calculation of neutral oxygen vacancies was 0.8 eV off; those tests had no host whose gap r²SCAN closes."}, "caution": "Some of these results are doubtful; see the notes after them.", "values": {"host_band_gap_eV": 0.4, "stable_charges": [0, -1, -3], "further_charges_may_be_stable": true, "transition_levels": [{"charges": "0/-1", "above_valence_band_eV": null, "below_conduction_band_eV": null}, {"charges": "-1/-3", "above_valence_band_eV": 0.29, "below_conduction_band_eV": 0.11}], "formation_energy_with_fermi_level_at_valence_band_top_eV": {"0": null, "-1": 1.82, "-2": 2.29, "-3": 2.4}, "formation_energy_with_fermi_level_in_mid_gap_eV": 1.62, "growth_for_these_energies": {"favours_the_defect": "most", "chemical_potentials_from_elements_at_0_K_eV": {"Ni": -0.64, "Sc": -2.98}, "in_equilibrium_with": ["the phases into which the crystal would decompose, in its place", "elemental In", "solid InSe from the Materials Project", "solid Sc₂Se₃ from the Materials Project", "solid Ni₃In₇ from the Materials Project"]}, "unpaired_electrons": {"-1": 2, "-3": 0}}, "structure": {"cell": {"a": 3.869, "c": 23.192}, "sites": [["Sc", "3a", 0, 0, 0], ["In", "3a", 0, 0, 0.168], ["Se", "3a", 0, 0, 0.3999], ["Se", "3a", 0, 0, 0.6007]], "relaxed_in": "r²SCAN+rVV10", "starting_structure": "a calculated one from the Alexandria database"}, "ground_state": {"method": "r²SCAN+rVV10", "program": "our DFT code", "energy_above_hull_meV_per_atom": 46, "magnetic_order": "none"}, "notes_on_the_results": {"notes": ["Charges from +1 to −3 were calculated, in a supercell of 48 atoms whose images lie 11.2 Å apart. There, at one mean-value k-point, away from Γ, VASP relaxed 29 defect structures with PBEsol, and then, with r²SCAN+rVV10, the best at each charge that the defect held. A relaxation stops, often at its first step in the second functional, once it is predicted to gain under 4 meV more in the first or 8 meV in the second, and that gain is counted. One that runs out of steps may have up to 50 meV left. The size correction (after Kumagai and Oba) uses a static permittivity of 31 to 83 by axis. That permittivity may not be converged.", "Aligned by the mean electrostatic potential, HSE06's valence-band top lies 0.08 eV below r²SCAN+rVV10's, and its conduction-band bottom 0.24 eV above r²SCAN+rVV10's, whose gap is 0.08 eV with the supercell's settings. Unless it is said below, a deep level stays put while those edges move, so its depth changes by that edge's shift.", "The level (0/−1) isn't given: a further hole may well be held like the one before it, but this method can't show how deeply. The level (−1/−3) takes more than one electron at once (negative U), and there the charge −2 lies 0.17 eV higher. It isn't known whether the defect can turn positive.", "At a charge of −1, with two unpaired electrons and 77% of the atoms' spin on one Ni, it has 6 Se at 2.60 to 2.68 Å, where Sc had 6 Se at 2.71 Å. At a charge of −3, it has 3 Se at 2.30 to 2.35 Å and 2 Sc at 2.77 Å, where Sc had 6 Se at 2.71 Å (of which 3 Se are now 3.95 to 4.05 Å away), and lies 1.6 Å off the site, and one In atom has moved 0.7 Å towards the defect's site.", "These energies put the crystal 46 meV per atom above its competing phases of other formulas, so it is taken as level with them, which narrows the chemical potentials' range or fixes them.", "Where Ni has a partly filled d or f shell, its levels are less sure, since r²SCAN misplaces such a shell. That near the conduction-band bottom, and at so high a charge, (−1/−3) may not lie in the gap at all, given the error of the correction for the cell's size.", "These further numbers aren't settled. A state at a charge of 0 isn't counted, since some of the charge is in a band. If it is counted, then by r²SCAN+rVV10's own states, at +1, 0, −1, −2 and −3, (0/−1) lies 0.67 eV inside the valence band. A carrier in a wide orbital is counted from its band edge there, and moves with it from r²SCAN to HSE06. The energy of so spread a hole depends on the cell. At its one k-point, the perfect crystal's highest filled level lies 0.78 eV below the valence-band top.", "These numbers aren't settled, and are only for information. With the Fermi level at the valence-band top, the formation energy came out at 1.82 eV or less at a charge of 0. A bound isn't a run's energy, but that of the next charge with a weakly bound carrier added.", "With the Fermi level at the valence-band top, the formation energy is 3.50 eV at a charge of +1. By these runs that charge is never stable, and in a larger cell the defect may not keep it.", "The level (−1/−3) lies inside r²SCAN's own conduction band, and would leave the gap if it moved with that edge to HSE06's. Only the nearest neighbours are listed, so longer bonds may be left out.", "The remaining notes are on the crystal's structure and ground state.", "Another structure of this formula, one built by analogy with a form of TlScSe₂, in space group R-3m, lies 10 meV per atom below the crystal.", "In r²SCAN+rVV10, a gap as narrow as this crystal's is often half the real one, or less."]}, "run_times": {"this_property": ["Our DFT code, r²SCAN single point, 3 runs (4 atoms): from 7 s (100 k-points) to 36 s (2,646 k-points) on 4 vCPUs (AMD EPYC), summing to 52 s.", "Our DFT code, r²SCAN single point with band energies, 3 runs (4 atoms, 256 k-points): from 11 s (bands at 19 k-points) to 20 s (bands at 151 k-points) on 4 vCPUs (AMD EPYC), summing to 43 s.", "Our DFT code, HSE06 single point with band energies (4 atoms, 196 k-points, bands at 2 k-points): 53 s on 16 vCPUs (AMD EPYC).", "Our DFT code, r²SCAN single point with band energies (4 atoms, 256 k-points, bands at 4 k-points): 7 s on 4 vCPUs (AMD EPYC).", "Our DFT code, r²SCAN DFPT Γ-point phonons, permittivity and Born charges with their ground state (4 atoms, 256 k-points, 500-point k-mesh for the density and further k-points of its own for the field's response): 35 s on 16 vCPUs (AMD EPYC).", "Our DFT code, r²SCAN DFPT Γ-point phonons with their ground state (4 atoms, 1,323 k-points): 27 s on 16 vCPUs (AMD EPYC).", "pydefect, finite-size charge corrections, 28 runs: 2 to 4 s each on 4 vCPUs, summing to 65 s.", "Its runs, timed or not, include those on the perfect crystal, and any on an element, but not those behind its hull of competing phases."]}}